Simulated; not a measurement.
{"step": "CH2C(N)CH2O* → CH2C(N)CHO* + H*", "face": "Cu(111)", "about": "Part of a network of reactions for the thermal atomic layer deposition of Cu on itself. The slab was cut from the crystal at rev-vdW-DF2's lattice (a = 3.608 Å), and is 6.2 Å thick, with its lowest 50% of atoms held. In rev-vdW-DF2's tests of this slab with Cl, CO and an adatom, a finer k-mesh than the energies' moved an energy of adsorption by up to 0.02 eV (1.4%), a wider cell (where the site was the same) by 0.03 eV (2.2%), and more held layers by 0.04 eV (3.0%), where the percentages are of those energies' mean size.", "method": "Plane-wave PAW DFT in our DFT code. rev-vdW-DF2 made the structures and vibrations, from starts that learned potentials proposed, and r²SCAN+rVV10, optB88-vdW and RPBE are single points on those structures. optB88-vdW is close kin to rev-vdW-DF2, so their agreement shows little, and RPBE has no dispersion, so it binds large fragments too weakly. A star marks what is adsorbed. Each fragment is alone in its cell on a clean face, where a film that grows is crowded and rough. Energies are electronic, with no zero-point energy unless they say so. The slab is Cu64, with its lowest 32 atoms held, in a cell of 0.90 nm² by 22.5 Å, with a dipole correction. Its k-mesh is 2×2 shifted for structures and 4×4 shifted for energies, which are extrapolated from a Gaussian smearing of 0.2 eV. Each energy had a search for lower electronic states. rev-vdW-DF2's also tested for a magnet, and the other methods have spin only where it found one. Wavenumbers are with the slab held still, so by the reduced mass the stretch of a bond to one of its atoms is too low, by up to about half where that atom is much the lighter. Reactants and products are each at their lowest found, and apart, from runs that aren't among those timed here. Atoms count as bonded within 1.22 times the sum of their covalent radii plus 0.1 Å, and hollows of different stacking aren't told apart.", "search": "The learned potential PET-MAD began 18 scans and 40 guesses with the bonds half made, and refined the lowest, which it also tried at 24 other places. Another learned potential climbed from 32 copies of the lowest tops. DFT tried 2 of the lowest paths, and a lower one may exist. Moves between sites and conformers are taken to be faster than the step. One calculator jumped between all these structures, which is the likely cause of any warning on its trajectory's energy.", "known_errors": ["Against 15 barriers of small molecules on Ru, Rh, Ir and NiAl, derived from measurements (three are those of functionals that match molecular beams, one of them RPBE), the mean absolute error was 0.41 eV (46% of the mean size) in rev-vdW-DF2, 0.50 (55%) in r²SCAN+rVV10, 0.35 (39%) in optB88-vdW and 0.16 (18%) in RPBE. On average rev-vdW-DF2 put the 7 from the gas 0.56 eV (77%) too low, the 5 splittings on the surface 0.29 eV (31%) too low and the 3 recombinations 0.28 eV (22%) too high. In rev-vdW-DF2, 29 differences between them of over 0.2 eV (0.87 on average) were 58% off, and 86% had the right sign. So rev-vdW-DF2 missed our pass mark (0.2 eV and 25%, with differences under 50% off and 85% right in sign). RPBE met it. Trends between faces are barely tested. No measured case had a halogen, a precursor or a large ligand, or was on Mo or a silicide.", "A random 162 steps were searched again on PET-MAD alone, about three times as hard and from another seed. In rev-vdW-DF2 its top was over 0.1 eV lower (about 14% of a typical barrier) in 24, and that much higher in 11. Only 10 of the lower ones were converged saddles that lead to the products, and those were at most 0.5 eV lower.", "As a test of the program alone, VASP made r²SCAN+rVV10 single points on the same structures for 1099 steps of smaller fragments without spin. Its barriers differed from our DFT code's by a mean 0.004 eV (0.6% of their mean size), and by at most 0.03."], "outcome": "The top is a saddle that was converged on DFT's forces, with a negative curvature along its mode. DFT relaxations from its two sides gave the structures before and after it. Those could stop at 0.05 eV/Å, so either may be a shelf and no true minimum.", "top_above_the_reactants_eV": {"rev-vdW-DF2": 0.98, "r²SCAN+rVV10": 1.03, "optB88-vdW": 1.03, "RPBE": 0.98, "range": "0.05 eV, 5% of their mean size (0.05 eV without RPBE)"}, "reaction_energy_eV": {"rev-vdW-DF2": 0.03, "r²SCAN+rVV10": 0.16, "optB88-vdW": 0.01, "RPBE": -0.32, "range": "0.48 eV, 369% of their mean size (0.15 eV without RPBE)", "signs": "differ, but only by RPBE's"}, "rates": {"about": "By transition-state theory, at kT/h over the highest in free energy of the top and the two sides, with no tunnelling, diffusion or count of equivalent paths. Where two fragments meet, a constant is per site, and is to be multiplied by both coverages. The adsorbate's atoms vibrate harmonically on a rigid slab, with imaginary modes and those under 50 cm⁻¹ raised to that, which understates the entropy of what is loosely bound.", "°C": [200, 300, 400], "forward": {"rev-vdW-DF2_zero_point_change_to_the_top_eV": -0.2, "rev-vdW-DF2_prefactor_over_the_top_at_300_°C_per_s": "8.8e+12", "log10_rate_constant_per_s": {"rev-vdW-DF2": [4.6, 6.1, 7.2], "r²SCAN+rVV10": [4.0, 5.7, 6.8], "optB88-vdW": [4.1, 5.7, 6.8], "RPBE": [4.5, 6.0, 7.1], "range": [0.6, 0.4, 0.4], "range_without_RPBE": [0.6, 0.4, 0.4]}}, "backward": {"rev-vdW-DF2_zero_point_change_to_the_top_eV": -0.08, "rev-vdW-DF2_prefactor_over_the_top_at_300_°C_per_s": "1.7e+12", "log10_rate_constant_per_s": {"rev-vdW-DF2": [3.0, 4.7, 5.8], "r²SCAN+rVV10": [3.8, 5.3, 6.4], "optB88-vdW": [2.3, 4.1, 5.3], "RPBE": [-0.7, 1.6, 3.2], "range": [4.5, 3.7, 3.2], "range_without_RPBE": [1.5, 1.2, 1.1]}}}, "in_rev-vdW-DF2": {"apart": {"CH2C(N)CH2O*": "C to 1 Cu (×2); N to 3 Cu; O to 2 Cu", "CH2C(N)CHO*": "N to 3 Cu; O to 1 Cu", "H*": "H to 3 Cu"}, "along_the_path": {"before": {"eV_against_the_top_on_the_structures_mesh": -0.84, "parting_C6–H7_Å": 1.1, "bonded": "C to 1 Cu (×2); N to 3 Cu; O to 2 Cu"}, "top": {"eV_against_the_top_on_the_structures_mesh": 0.0, "parting_C6–H7_Å": 1.58, "bonded": "C to 1 Cu (×2); N to 3 Cu; H to 1 Cu; O to 1 Cu"}, "after": {"eV_against_the_top_on_the_structures_mesh": -0.34, "parting_C6–H7_Å": 2.5, "bonded": "C to 1 Cu (×2); N to 3 Cu; H to 2 Cu; O to 1 Cu"}}, "at_the_top": {"bonds_to_the_slab_Å": {"C1–Cu(s)": [2.11], "C4–Cu(s)": [2.14], "N5–Cu(s)": [1.92, 1.94, 2.13], "H7–Cu(s)": [1.73], "O9–Cu(s)": [2.01]}, "own_bonds_Å": {"C1–H2": 1.1, "C1–H3": 1.1, "C1–C4": 1.46, "C4–N5": 1.33, "C4–C6": 1.53, "C6–H8": 1.11, "C6–O9": 1.28}, "bader_charge_e": -1.27, "bader_charges_e": {"C1": -0.19, "H2": 0.05, "H3": 0.02, "C4": 0.47, "N5": -1.15, "C6": 0.75, "H7": -0.16, "H8": 0.06, "O9": -1.11}, "work_function_eV": {"clean": 5.02, "with_it": 4.75}, "d_band_centre_of_the_bonded_atoms_when_clean_eV": -2.44, "largest_move_of_a_slab_atom_Å": 0.21, "wavenumbers_cm-1": "842i 97 130 199 247 283 319 383 415 485 509 553 673 713 846 883 947 1001 1121 1138 1277 1318 1395 1406 2899 2975 3047", "structure_Å": "C1 0.00 0.00 2.12; H2 -1.02 0.17 2.50; H3 0.75 0.56 2.70; C4 0.31 -1.41 1.90; N5 -0.52 -2.22 1.24; C6 1.69 -1.95 2.31; H7 2.42 -0.95 1.32; H8 2.10 -1.47 3.22; O9 2.06 -3.14 2.04; Cu(s) -0.40 0.77 0.20; Cu(s) 0.88 -1.42 -0.16; Cu(s) -0.44 -3.78 0.14; Cu(s) -1.84 -1.47 0.04; Cu(s) 3.42 -1.42 -0.01; Cu(s) 2.13 -3.75 0.13"}}, "run_times": ["a search for a fragment's poses with the learned potential PET-MAD (73 atoms): 627 s on 16 vCPUs (Intel Xeon).", "a search for a step's saddles with the learned potential PET-MAD (73 atoms): 1,154 s on 16 vCPUs (AMD EPYC).", "rev-vdW-DF2 search for a saddle and its ends in our DFT code, with the learned potential PET-MAD choosing the steps (73 atoms): 690 s on 16 vCPUs (Intel Xeon).", "rev-vdW-DF2 relaxation of a slab in our DFT code (64 atoms): 33 s on 16 vCPUs (AMD EPYC).", "rev-vdW-DF2 single point on a slab in our DFT code, with a search for lower electronic states, 3 runs (64 to 73 atoms): 61 to 463 s each on 16 vCPUs (AMD EPYC, Intel Xeon).", "r²SCAN+rVV10 single point on a slab in our DFT code, with a search for lower electronic states, 2 runs (64 to 73 atoms): 156 to 294 s each on 16 vCPUs (AMD EPYC, Intel Xeon).", "optB88-vdW single point on a slab in our DFT code, with a search for lower electronic states, 2 runs (64 to 73 atoms): 51 to 74 s each on 16 vCPUs (AMD EPYC).", "RPBE single point on a slab in our DFT code, with a search for lower electronic states, 2 runs (64 to 73 atoms): 42 to 53 s each on 16 vCPUs (AMD EPYC).", "searches for saddles and their ends with a learned potential, and not DFT (73 atoms): 17 s on one shared H100.", "rev-vdW-DF2 force constants of an adsorbate by finite differences in our DFT code, 2 runs (73 atoms): 580 to 812 s each on 16 vCPUs (Intel Xeon)."]}